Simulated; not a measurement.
{"formula": "Y3PdN", "space_group": "Cmcm", "property": "Bader charges", "method": {"name": "r²SCAN, with Bader's analysis of the density", "program": "our DFT code", "known_error": "In our tests on over 100 crystals, our DFT code's and VASP's mean charges of an element differed by 0.01 e in the median, and by about 0.3 e at most, in perchlorates, where our DFT code's match a calculation with all the electrons."}, "notes": ["Sites are numbered by element in the order of the structure's list, and are given only where an element's atoms differ by 0.05 e or more.", "A Bader charge is not an oxidation state: in a salt it's usually smaller, and in an alloy it also counts how the atoms share the space.", "Our own script averages the atoms' charges, and gives any maximum of the density on a bond between two like atoms of a non-metal or metalloid to those atoms.", "Electrons between the atoms, as in an electride, count as an atom's unless the density has a maximum there.", "The remaining notes are on the crystal's structure and ground state.", "r²SCAN can give a metal moments that are too large, or that the real one lacks, and can choose the wrong order."], "values": {"mean_charges_e": {"Y": 1.46, "Pd": -2.35, "N": -2.05}, "charges_of_unlike_sites_e": {"Y1": 1.32, "Y2": 1.54}, "mean_basin_volumes_Å3": {"Y": 17.6, "Pd": 35.2, "N": 16.8}}, "structure": {"cell": {"a": 3.594, "b": 12.568, "c": 9.286}, "sites": [["Y", "4c", 0, 0.0609, 0.25], ["Y", "8f", 0, 0.3736, 0.0603], ["Pd", "4c", 0, 0.7469, 0.25], ["N", "4a", 0, 0, 0]], "relaxed_in": "r²SCAN", "starting_structure": "a calculated one from the Alexandria database"}, "ground_state": {"method": "r²SCAN", "program": "our DFT code", "energy_above_hull_meV_per_atom": 77, "magnetic_order": "ferromagnetic", "kind_of_order_is_decided_in_this_method": false}, "run_times": {"this_property": ["Our DFT code, r²SCAN single point with Bader charges, 2 runs (10 atoms, 432 k-points, spin-polarised): 32 to 85 s each on 16 vCPUs (AMD EPYC)."]}}